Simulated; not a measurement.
{"formula": "KLiS2O7", "space_group": "P-1", "property": "relaxed structure and formation energy", "method": {"name": "r²SCAN", "program": "dft", "known_error": "On oxides and halides in our tests, it missed measured formation enthalpies by 0.07 eV per atom and volumes by 1% on average. Its competing phases and elements may have used any of our builds. Put on one zero, their energies agreed within 0.13 meV per atom in nine of ten, but about one magnetic run in fifty ended in another state."}, "notes": ["A learned potential took the relaxation's first steps, and DFT finished it. No distortion of lower symmetry was looked for, except any that an order of spins or orbitals brings, so the crystal may be unstable against one.", "The hull is built from a list of measured and predicted phases of these elements, in the same method. Most of those were relaxed by a learned potential and then loosely by DFT, which in a few left the potential's cell as it was.", "A label such as S1 counts that element's sites, in the structure's order.", "The formation energy is relative to bcc K, bcc Li, orthorhombic S₈ and O₂ molecules.", "Our list of phases has no other structure of this formula, so none was compared.", "The gap in r²SCAN is typically 20 to 30% too narrow, by our tests."], "structure": {"cell": {"a": 5.34, "b": 7.384, "c": 7.488, "alpha": 102.68, "beta": 92.04, "gamma": 95.51}, "sites": [["K", "2i", 0.1938, 0.2847, 0.4301], ["Li", "2i", 0.1833, 0.1069, 0.894], ["S", "2i", 0.2997, 0.6988, 0.9014], ["S", "2i", 0.3097, 0.7834, 0.2934], ["O", "2i", 0.0979, 0.8939, 0.2978], ["O", "2i", 0.1223, 0.8393, 0.9075], ["O", "2i", 0.2257, 0.528, 0.7693], ["O", "2i", 0.2727, 0.6317, 0.0951], ["O", "2i", 0.2975, 0.6626, 0.4212], ["O", "2i", 0.4395, 0.2254, 0.0984], ["O", "2i", 0.4467, 0.1111, 0.7054]], "relaxed_in": "r²SCAN", "before_relaxation": {"source": "a guess, made by putting other elements into another crystal's structure, and relaxing or resizing it with learned potentials", "space_group": "P-1", "cell": {"a": 5.391, "b": 7.38, "c": 7.553, "alpha": 102.2, "beta": 91.61, "gamma": 95.62}, "sites": [["K", "2i", 0.2003, 0.2825, 0.4383], ["Li", "2i", 0.1867, 0.1087, 0.895], ["S", "2i", 0.2999, 0.701, 0.8984], ["S", "2i", 0.3046, 0.7806, 0.2888], ["O", "2i", 0.0982, 0.8948, 0.2934], ["O", "2i", 0.1211, 0.8386, 0.9009], ["O", "2i", 0.2336, 0.5294, 0.769], ["O", "2i", 0.2689, 0.6329, 0.0917], ["O", "2i", 0.2847, 0.6577, 0.4146], ["O", "2i", 0.442, 0.2203, 0.0995], ["O", "2i", 0.451, 0.1167, 0.7069]]}}, "values": {"formation_energy_eV_per_atom": -1.799, "energy_above_hull_meV_per_atom": 0, "cohesive_energy_eV_per_atom": 4.37, "band_gap_eV": 6.51, "gap_is_direct": true, "least_direct_gap_eV": 6.51, "density_g_per_cm3": 2.58, "volume_Å3_per_atom": 13.01, "magnetic_order": "none", "dimensions_of_bonding": 3, "is_polar": false, "nearest_neighbours_Å": {"S–O": 1.43, "Li–O": 2.0, "K–O": 2.76}, "neighbours": {"K": "10 O at 2.76 to 3.23 Å [1 more O at 3.63 Å]", "Li": "5 O at 2.00 to 2.25 Å [LiO₅ square pyramid]", "S1": "4 O at 1.43 to 1.64 Å", "S2": "4 O (1 at 1.44, 2 at 1.45 and 1 at 1.64 Å)", "O1": "1 S at 1.45 Å, 1 Li at 2.04 Å and 2 K at 2.83 and 3.05 Å", "O2": "1 S at 1.47 Å, 2 Li at 2.00 and 2.25 Å and 1 K at 2.91 Å", "O3": "1 S at 1.43 Å and 2 K at 2.76 and 3.23 Å", "O4": "2 S at 1.64 Å (121° apart)", "O5": "1 S at 1.44 Å and 3 K (1 at 2.81, 1 at 2.86 and 1 at 2.91 Å)", "O6 and O7": "1 S at 1.45 Å, 1 Li at 2.00 to 2.03 Å and 1 K at 2.82 to 3.00 Å"}, "shortest_distances_of_other_pairs_Å": {"Li–Li": 3.09, "K–S": 3.45, "K–Li": 3.71, "K–K": 3.93}, "lowest_mixture_of_other_formulas": [{"formula": "K2S2O7", "space_group": "C2/c", "share_of_atoms": 0.5, "formation_energy_eV_per_atom": -1.808, "structure_is_from": "the Materials Project"}, {"formula": "Li2S2O7", "space_group": "Pnma", "share_of_atoms": 0.5, "formation_energy_eV_per_atom": -1.769, "structure_is_from": "the Materials Project"}], "energy_above_that_mixture_meV_per_atom": -11}, "notes_on_the_results": {"notes": ["Through its 5 O, Li shares an edge with 1 Li, and corners with 5 S. Through its 4 O, S1 shares corners with 3 Li and 1 S (S–O–S 121°). Through its 4 O, S2 shares corners with 2 Li and 1 S (S–O–S 121°). That count leaves out K.", "The relaxed crystal is itself among the listed phases, one built by analogy with a form of KNaS₂O₇.", "No moments survive from a start with parallel spins.", "The band gap is direct, at Γ."]}, "run_times": {"relaxation_and_ground_state": ["The learned potential PET-MAD, first guess at the structure, which DFT may not use (22 atoms): 11 s on 4 vCPUs (AMD EPYC).", "r²SCAN single point, 2 runs (22 atoms): 6 s (36 k-points, spin-polarised) and 15 s (140 k-points) on 16 vCPUs (Intel Xeon).", "r²SCAN relaxation (22 atoms, 36 k-points, 6 steps): 9 s on 16 vCPUs (Intel Xeon).", "r²SCAN single point with band energies (22 atoms, 36 k-points, bands at 100 k-points): 13 s on 16 vCPUs (Intel Xeon).", "r²SCAN single point with band energies (22 atoms, 36 k-points, bands at 7 k-points): 14 s on 4 vCPUs (Intel Xeon).", "Together these used 13 vCPU-minutes."]}}